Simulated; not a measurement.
{"formula": "NiReF6", "space_group": "P-1", "property": "relaxed structure and formation energy", "method": {"name": "r²SCAN+U+rVV10 (U = 2.4 eV on Ni)", "program": "our DFT code", "known_error": "On oxides and halides with a U in our tests, it missed measured formation enthalpies by 0.03 eV per atom and volumes by 2% on average; but in 131 F-rich crystals, r²SCAN+rVV10, mostly without a U, made every volume smaller than the measured one, by 6% on average. Its competing phases and elements may have used any of our builds. Put on one zero, their energies agreed within 0.13 meV per atom in nine of ten, but about one magnetic run in fifty ended in another state."}, "notes": ["A learned potential took the relaxation's first steps, and DFT finished it. No distortion of lower symmetry was looked for, except any that an order of spins or orbitals brings, so the crystal may be unstable against one.", "The values with spin–orbit coupling rest on a further run, with no atom moved and the spins started along c. All the others leave it out. In our tests on six compounds, our DFT code and VASP differed by 0.01 eV per atom on average in the coupling's effect on the formation energy.", "The hull is built from a list of measured and predicted phases of these elements, in the same method. Most of those were relaxed by a learned potential and then loosely by DFT, which in a few left the potential's cell as it was.", "The energies of the metals with a U, and of O₂, F₂ and Cl₂, each have a shift that is fitted to measured formation enthalpies.", "In our tests on fluorides of Cr and Co, the method favoured the metal's higher valence by about 0.2 eV per metal atom, which bears on the energy above the hull.", "A label such as F1 counts that element's sites, in the structure's order.", "The crystal's structure is within 0.1 Å of space group C2/m.", "The formation energy is relative to Ni's fitted energy, hcp Re and F₂'s fitted energy.", "Its gap is called direct or indirect in the zone of the magnetic cell, which is twice as large as the crystal's primitive cell and folds its bands.", "With spin–orbit coupling a gap in r²SCAN+U+rVV10 is usually too narrow, so it needn't be nearer the real one than the gap without.", "The magnetic orders were compared without spin–orbit coupling, which is strong on Re, and can change which is lowest.", "r²SCAN+U+rVV10 can choose the wrong magnetic order, or give one to a crystal that really has none."], "caution": "Some of these results are doubtful; see the notes after them.", "values": {"formation_energy_eV_per_atom": -2.106, "energy_above_hull_meV_per_atom": 200, "band_gap_eV": 2.48, "gap_is_direct": false, "least_direct_gap_eV": 2.55, "density_g_per_cm3": 5.63, "volume_Å3_per_atom": 13.24, "magnetic_order": "antiferromagnetic", "kind_of_order_is_decided_in_this_method": true, "net_moment_μB_per_formula_unit": 0.0, "formation_energy_with_spin_orbit_eV_per_atom": -2.094, "band_gap_with_spin_orbit_eV": 2.19, "dimensions_of_bonding": 1, "is_polar": false, "nearest_neighbours_Å": {"Re–F": 1.96, "Ni–F": 2.04}, "neighbours": {"Ni": "6 F at 2.04 Å", "Re": "6 F (2 at 1.96 and 4 at 1.97 Å) [ReF₆ octahedron, angles 77 to 103°]", "F1": "1 Re at 1.97 Å and 1 Ni at 2.04 Å (Re–F–Ni 89°)", "F2": "1 Re at 1.97 Å and 1 Ni at 2.04 Å (Re–F–Ni 89°)", "F3": "1 Re at 1.96 Å and 1 Ni at 2.04 Å (Re–F–Ni 89°)"}, "shortest_distances_of_other_pairs_Å": {"Ni–Re": 2.81}, "lowest_mixture_of_other_formulas": [{"formula": "ReF4", "space_group": "P-1", "share_of_atoms": 0.625, "formation_energy_eV_per_atom": -2.256, "structure_is_from": "our own calculations"}, {"formula": "NiF2", "space_group": "P4_2/mnm", "share_of_atoms": 0.375, "formation_energy_eV_per_atom": -2.294, "structure_is_from": "the Materials Project"}], "energy_above_that_mixture_meV_per_atom": 165}, "structure": {"cell": {"a": 4.715, "b": 4.719, "c": 5.616, "alpha": 95.78, "beta": 96.29, "gamma": 119.88}, "sites": [["Ni", "1a", 0, 0, 0], ["Re", "1b", 0, 0, 0.5], ["F", "2i", 0.0061, 0.3082, 0.2853], ["F", "2i", 0.3087, 0.0065, 0.2875], ["F", "2i", 0.3085, 0.308, 0.7953]], "relaxed_in": "r²SCAN+U+rVV10 (U = 2.4 eV on Ni)", "before_relaxation": {"source": "a calculated one from the Alexandria database", "space_group": "C2/m", "cell": {"a": 5.047, "b": 8.751, "c": 5.658, "beta": 91.11}, "sites": [["Ni", "2a", 0, 0, 0], ["Re", "2c", 0, 0, 0.5], ["F", "4i", 0.2883, 0, 0.2636], ["F", "8j", 0.1442, 0.144, 0.7437]]}}, "notes_on_the_results": {"notes": ["The crystal's relaxation began in space group C2/m with 8 atoms in the primitive cell, and didn't keep that symmetry.", "Through its 6 F, Ni shares faces with 2 Re. Through its 6 F, Re shares faces with 2 Ni.", "The strongest bonds, judged by their lengths, form chains, and the shortest contact between those is F–F at 2.61 Å.", "The crystal lies 200 meV per atom above another structure of this formula, one built by analogy with a form of NiTcF₆, in space group R-3. That structure has a formation energy of −2.305 eV per atom and 12.4 Å³ per atom, and is listed with 8 atoms in its primitive cell. On its own mesh of k-points, that structure's gap is 2.5 eV in r²SCAN+U+rVV10 (a full calculation may find another magnetic order, and a gap that differs by about 1 eV).", "Occupations of the d shells' natural orbitals, out of 1 for each spin, with U = 2.4 eV on Ni: Ni, majority 1.00 × 4, 0.99 and minority 1.00 × 3, 0.11 × 2.", "The crystal has moments on Re, which has no U, and in our tests on such compounds the gap in r²SCAN+U+rVV10 was typically a third of HSE06's."]}, "run_times": {"relaxation_and_ground_state": ["The learned potential PET-OMat, first guess at the structure, which DFT may not use (8 atoms): 13 s on 4 vCPUs (AMD EPYC).", "Our DFT code, r²SCAN+U+rVV10 single point, 12 runs: from 10 s (8 atoms, 60 k-points, light settings) to 26 s (16 atoms, 32 k-points, spin-polarised, light settings) on 4 vCPUs (Intel Xeon), summing to 3.9 min.", "Our DFT code, r²SCAN+U+rVV10 single point, 12 runs (spin-polarised, light settings): from 7 s (16 atoms, 32 k-points) to 18 s (32 atoms, 16 k-points) on 16 vCPUs (Intel Xeon), summing to 2.2 min.", "Our DFT code, r²SCAN+U+rVV10 relaxation, 13 runs (spin-polarised): from 6 s (8 atoms, 84 k-points, 2 steps) to 47 s (16 atoms, 224 k-points, 2 steps) on 16 vCPUs, summing to 4.1 min.", "Our DFT code, r²SCAN+U+rVV10 single point with band energies, 3 runs (16 atoms, spin-polarised): from 9 s (36 k-points, bands at 13 k-points) to 50 s (224 k-points, bands at 153 k-points) on 16 vCPUs (Intel Xeon), summing to 92 s.", "Our DFT code, r²SCAN+U+rVV10+SOC single point with band energies, 2 runs (16 atoms, 36 k-points): 41 s (bands at 13 k-points) and 55 s (with a search for the band edges over many further k-points) on 16 vCPUs (Intel Xeon).", "Together these used 2.8 vCPU-hours."]}}